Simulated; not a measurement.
{"formula": "KCuMnS2", "space_group": "Cmme", "property": "effective masses", "method": {"name": "r²SCAN without spin–orbit coupling or phonons, as the bare bands' conductivity masses, averaged over each edge's carriers at 300 K", "program": "The DFT code and BoltzTraP2 26.3.1", "known_error": "We have no test on magnets, whose masses depend strongly on the functional."}, "notes": ["A carrier's mass is the harmonic mean over directions.", "The distance to the next band is the least at one k-point, among the states within 0.1 eV of the edge.", "The moments are held in their order, which a real crystal may have lost at 300 K. Another order, even of nearly the same energy, can halve or double a heavy mass.", "The remaining notes are on the crystal's structure and ground state.", "r²SCAN can choose the wrong magnetic order, or give one to a crystal that really has none."], "caution": "The crystal's structure or ground state is in some doubt; see the notes after the results.", "structure": {"cell": {"a": 5.807, "b": 13.477, "c": 5.555}, "sites": [["K", "4g", 0, 0.25, 0.2381], ["Cu", "4c", 0, 0, 0], ["Mn", "4b", 0.25, 0, 0.5], ["S", "8m", 0, 0.11, 0.7208]], "relaxed_in": "r²SCAN", "starting_structure": "a calculated one from the Alexandria database"}, "values": {"electron_mass_mₑ": 1.4, "electron_masses_by_direction_mₑ": {"along a": 1.1, "along b": 1.1, "along c": 2.6}, "electron_density_of_states_mass_mₑ": 1.9, "effective_density_of_conduction_states_at_300_K_per_cm3": 6.4e+19, "distance_to_the_next_conduction_band_of_its_spin_eV": 0.0, "hole_mass_mₑ": 1.7, "hole_masses_by_direction_mₑ": {"along c": 1.3, "along a": 1.5, "along b": 2.9}, "hole_density_of_states_mass_mₑ": 1.5, "effective_density_of_valence_states_at_300_K_per_cm3": 4.8e+19, "distance_to_the_next_valence_band_of_its_spin_eV": 0.05}, "ground_state": {"method": "r²SCAN", "program": "dft", "energy_above_hull_meV_per_atom": 17, "magnetic_order": "antiferromagnetic"}, "notes_on_the_results": {"notes": ["The magnetic cell is twice as large as the crystal's primitive cell. That folds the bands, so the next band can be the same one, brought from another wavevector.", "The remaining notes are on the crystal's structure and ground state.", "The crystal lies 17 meV per atom above another structure of this formula, one from our own calculations in space group I-4m2.", "Without a U, the gap in r²SCAN of a compound with moments on an open d shell can be several times too narrow."]}, "run_times": {"this_property": ["r²SCAN single point with band energies, 7 runs (20 atoms, 96 k-points, spin-polarised): from 24 s (bands at 19 k-points) to 1.9 min (bands at 320 k-points) on 16 vCPUs (Intel Xeon), summing to 7.5 min.", "BoltzTraP2, band interpolation and Boltzmann transport (20 atoms, 16 bands, 450 irreducible k-points): 17 s on 4 vCPUs (AMD EPYC).", "Together these used 2.0 vCPU-hours."]}}